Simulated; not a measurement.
{"formula": "Ti6NbAl3", "space_group": "P2_1/m", "property": "altermagnetism and spin splitting", "method": {"name": "r²SCAN", "program": "dft", "known_error": "Its classing of a given order agreed with a second analysis for all 137 antiferromagnets in our tests, so it is as sure as the calculated order and structure."}, "notes": ["The remaining notes are on the crystal's structure and ground state.", "r²SCAN can give a metal moments that are too large, or that the real one lacks, and can choose the wrong order."], "caution": "The crystal's structure or ground state is in some doubt; see the notes after the results.", "values": {"is_altermagnet": false, "largest_spin_moment_within_a_sphere_μB": 0.97}, "structure": {"cell": {"a": 7.771, "b": 4.612, "c": 9.951, "beta": 110.33}, "sites": [["Ti", "2e", 0.0433, 0.25, 0.4195], ["Ti", "2e", 0.2494, 0.25, 0.0168], ["Ti", "2e", 0.3504, 0.25, 0.3188], ["Ti", "2e", 0.4173, 0.25, 0.6119], ["Ti", "2e", 0.6492, 0.25, 0.2195], ["Ti", "2e", 0.8481, 0.25, 0.8273], ["Nb", "2e", 0.5486, 0.25, 0.9027], ["Al", "2e", 0.137, 0.25, 0.7226], ["Al", "2e", 0.7351, 0.25, 0.5304], ["Al", "2e", 0.9425, 0.25, 0.122]], "relaxed_in": "r²SCAN", "starting_structure": "a calculated one from the Alexandria database"}, "ground_state": {"method": "r²SCAN", "program": "dft", "energy_above_hull_meV_per_atom": 59, "magnetic_order": "antiferromagnetic"}, "notes_on_the_results": {"notes": ["In the calculated order, spins are opposed in all of the Ti3–Ti3 pairs at 4.23 Å and in none at 4.61 Å. An element's sites are numbered as they come in the structure. The real crystal's pattern can be another.", "It isn't an altermagnet, since a translation takes one spin's atoms to the other's, which makes the two spins' bands the same at every k-point. None of the orders that were searched is one.", "The remaining notes are on the crystal's structure and ground state.", "Against the structure on which the magnetic orders were first compared, the lowest one's relaxation strains the crystal by up to 1.0% and shifts atoms by up to 0.07 Å."]}}